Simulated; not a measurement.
{"formula": "K2TlPaF8", "space_group": "I-4m2", "property": "orbital make-up of the electronic states", "method": {"name": "r²SCAN, with Löwdin's projections of the states", "program": "our DFT code", "known_error": "In our tests on 61 crystals, our DFT code and VASP agreed within 0.05 eV on a centre and 1 point on a share nine times in ten, but another choice of orbitals often changes a share by 10 to 60% of itself, and typically moves a centre by 0.1 eV, or by 0.3 for an early metal's d and 0.7 for a metal's p."}, "notes": ["Our DFT code projects the states on free atoms' orbitals, made orthogonal by Löwdin's method, and our own script averages over energy, so counts and shares are approximate.", "A shell's centre is the mean energy of the middle 80% of its filled states, over all its element's atoms, and its marks are the means around their 10% and 90% points. Its count includes its share of the bonds, so a formally empty shell has one too.", "What a shell has below the lowest energy that is counted, as in the 2s bands of N, O and F, is left out, so its count can be short.", "Energies are from the valence-band top, and states are counted down to −12 eV, or −17 for K 3p and Tl 6s. A shell may have gaps between its marks, so its centre is a mean and needn't be a level. Weight in a distant band can pull a mark far out, and the centre too.", "In reality the 5f states of Pa are much changed by spin–orbit coupling and by correlation, which are left out, so their figures are only a rough guide.", "The shares of the highest filled and the lowest empty state are means over any states that are degenerate with them. Those within 0.3 eV can differ, since a flatter band nearby can outweigh that state.", "The rest of the states lies in shells that aren't named, such as most elements' outer s, or in no orbital, as between the atoms. Most metals' empty p shells aren't projected on, so their neighbours' counts and shares take in part of that weight.", "The d shell of Pa is wide enough to take in part of the neighbours' states, so its weight in the filled states can be too high.", "These states are calculated without spin–orbit coupling, which would split Tl 6p.", "The remaining notes are on the crystal's structure and ground state.", "Few compounds of Pa have been made, so a missing competing phase is likelier than usual.", "Where empty 5f levels set the gap, that in r²SCAN can be far narrower than a hybrid functional's, and we haven't tested it against measurement.", "With spin–orbit coupling a gap in r²SCAN is usually too narrow, so it needn't be nearer the real one than the gap without."], "values": {"filled_shells": {"K 3p": {"electrons_per_atom": 6.0, "centre_eV": -10.74, "lower_mark_eV": -10.8, "upper_mark_eV": -10.6}, "Tl 6s": {"electrons_per_atom": 1.9, "centre_eV": -1.46, "lower_mark_eV": -4.6, "upper_mark_eV": -0.1}, "Tl 6p": {"electrons_per_atom": 0.4, "centre_eV": -3.25, "lower_mark_eV": -4.6, "upper_mark_eV": -2.3}, "Pa 6d": {"electrons_per_atom": 1.3, "centre_eV": -4.08, "lower_mark_eV": -4.4, "upper_mark_eV": -3.7}, "Pa 5f": {"electrons_per_atom": 1.3, "centre_eV": -3.01, "lower_mark_eV": -3.6, "upper_mark_eV": -1.8}, "F 2p": {"electrons_per_atom": 5.5, "centre_eV": -2.83, "lower_mark_eV": -4.1, "upper_mark_eV": -1.8}}, "shares_within_0.3_eV_of_the_valence_band_top_percent": {"Tl 6s": 59, "F 2p": 33, "Pa 5f": 4, "Pa 6d": 1, "the rest": 3}, "shares_within_0.3_eV_of_the_conduction_band_bottom_percent": {"Pa 5f": 90, "F 2p": 8, "the rest": 2}, "shares_of_the_highest_filled_state_percent": {"Tl 6s": 58, "F 2p": 37, "Pa 5f": 3, "Pa 6d": 1, "the rest": 1}, "shares_of_the_lowest_empty_state_percent": {"Pa 5f": 91, "F 2p": 6, "Tl 6p": 2, "the rest": 1}}, "structure": {"cell": {"a": 5.959, "c": 12.144}, "sites": [["K", "2a", 0, 0, 0], ["K", "2c", 0, 0.5, 0.25], ["Tl", "2b", 0, 0, 0.5], ["Pa", "2d", 0, 0.5, 0.75], ["F", "16j", 0.2123, 0.2824, 0.8553]], "relaxed_in": "r²SCAN", "starting_structure": "a calculated one from the Alexandria database"}, "ground_state": {"method": "r²SCAN", "program": "our DFT code", "energy_above_hull_meV_per_atom": 6, "magnetic_order": "none"}, "notes_on_the_results": {"notes": ["The highest energy at which K 3p holds most of the states is −10.60 eV, and the next band begins 2.05 eV above that."]}, "run_times": {"this_property": ["Our DFT code, r²SCAN single point with density of states (12 atoms, 5×5×5 k-mesh, 11×11×11 k-mesh for the density of states): 29 s on 16 vCPUs (Intel Xeon)."]}}